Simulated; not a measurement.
{"formula": "BaAg2SiSe3S", "space_group": "P1", "property": "lattice thermal conductivity", "of": {"temperature_K": 300}, "method": {"name": "the phonons' Boltzmann equation with three-phonon, four-phonon and isotope scattering, and wave-like tunnelling between branches, on forces from r²SCAN+rVV10", "program": "The DFT code, phono3py 4.13 and FourPhonon 1.3, with our own scripts for the force constants", "known_error": "In our tests near 300 K, some in PBEsol, crystals that were too anharmonic for this method or had imaginary modes came out at 0.3 to 4 times the measured value."}, "notes": ["Se and S are ordered here on sites with like surroundings, over which a real sample may mix them at random. The conductivity is the ordered model's. Scattering by disorder is left out, so the disordered alloy's may be several times lower, above all where it mixes unlike masses.", "An element's sites are numbered in the order in which the structure lists them.", "Wavevectors q are in the reciprocal axes of the conventional cell.", "The remaining notes are on the crystal's structure and ground state.", "r²SCAN+rVV10 puts Cu's and Ag's filled d levels too high, so such a compound's gap is typically 0.6 to 1.1 eV too narrow, and can close."], "caution": "Some of these results are doubtful; see the notes after them.", "structure": {"cell": {"a": 6.339, "b": 6.43, "c": 6.42, "alpha": 112.78, "beta": 114.26, "gamma": 101.07}, "sites": [["Ag", "1a", 0, 0, 0], ["Ag", "1a", 0.3669, 0.3692, 0.9712], ["Ba", "1a", 0.1791, 0.6934, 0.476], ["Si", "1a", 0.6983, 0.1868, 0.4789], ["Se", "1a", 0.3526, 0.8413, 0.1019], ["Se", "1a", 0.6511, 0.5294, 0.4799], ["Se", "1a", 0.7193, 0.2191, 0.8541], ["S", "1a", 0.0312, 0.1668, 0.4844]], "relaxed_in": "r²SCAN+rVV10", "starting_structure": "a calculated one from the Open Quantum Materials Database"}, "values": {"conductivity_W_per_m_K": null}, "ground_state": {"method": "r²SCAN+rVV10", "program": "dft", "energy_above_hull_meV_per_atom": 8, "magnetic_order": "none"}, "notes_on_the_results": {"notes": ["The conductivity isn't settled, since at 300 K the calculated widths of its phonons are on average 11.1% of their frequencies, and we trust this perturbation theory only up to 8%. Without four-phonon scattering, whose calculated rates are unsure once they are so high, the mean width would be 4.3%. The fitted force constants give no imaginary phonon.", "The solution itself came to 0.58 W/(m K), as a mean over directions. That and the figures below may be far off, and count as no values. In our tests, crystals that were too anharmonic mostly came out at 0.4 to 0.9 times their measured conductivities, but CuI at 4 times. The force constants were fitted to the forces in 296 randomly displaced supercells, with Born charges found by perturbation theory with r²SCAN.", "By direction, the solution came to 0.58 W/(m K) along a, 0.53 along b and 0.58 along c, and its principal values are 0.43, 0.49 and 0.81. The lowest lies 13° from the normal to a and c.", "The heat capacity is 1.55 MJ/(m³ K). In displacements as large as classical thermal motion's, the cubic forces are 20% of the harmonic ones. The strongest bonds set that figure, which says little of a loosely held atom. Over all the modes, most of which carry little heat, the phonons' widths are on average 11.1% of their frequencies, and would be 4.3% without four-phonon scattering. Four-phonon collisions make 25% of the scattering of those that carry the heat.", "Half of the heat is carried by phonons below 25 cm⁻¹, and nine tenths below 131, in a spectrum that reaches 515 and whose widest gap runs from 275 to 401. Half is carried by free paths of over 8.7 nm, in modes that hold 0.69% of the heat capacity. Half is carried by phonons that are faster than 1.6 km/s, and half by those that live longer than 5.7 ps. These medians follow whichever modes still carry the heat, so more scattering can raise them.", "By frequency, in steps of 20 cm⁻¹ from zero, the shares of the heat are 31, 32, 6, 11, 4, 4, 3, 2 and 2%, with 4% above 180. By branch, counted from the lowest at each wavevector, the first 6 carry 21, 25, 17, 0, 2 and 3%, and the other 18 together 31%.", "These are the 8 modes with the largest shares of the heat on this mesh of 1,331 wavevectors, each with its number of equivalent wavevectors, its frequency, speed and lifetime, and their joint share: branch 3 at q = (0, 1/11, −1/11), ×2, 22 cm⁻¹, 3.8 km/s, 20 ps, 4.0%; branch 3 at q = (1/11, 0, 0), ×2, 21 cm⁻¹, 3.7 km/s, 18 ps, 3.4%; branch 3 at q = (1/11, −1/11, 0), ×2, 25 cm⁻¹, 3.9 km/s, 11 ps, 2.1%; branch 2 at q = (0, 0, 1/11), ×2, 12 cm⁻¹, 1.9 km/s, 43 ps, 2.0%; branch 1 at q = (1/11, 0, 0), ×2, 10 cm⁻¹, 1.9 km/s, 38 ps, 1.8%; branch 2 at q = (1/11, 0, −1/11), ×2, 12 cm⁻¹, 2.0 km/s, 30 ps, 1.7%; branch 2 at q = (0, 1/11, 0), ×2, 11 cm⁻¹, 2.1 km/s, 27 ps, 1.6%; branch 3 at q = (0, 0, 1/11), ×2, 24 cm⁻¹, 3.9 km/s, 7.5 ps, 1.5%. The modes nearest Γ also stand for the longer waves that the mesh misses, so their shares, and those of the lowest frequencies, depend on the mesh. The four-phonon rates are sampled at random, so the lifetime and share of a mode that is scattered mostly that way can be far off.", "It would be 35% higher without four-phonon scattering, 3% higher with one isotope of each element, and the same by relaxation times. Tunnelling between modes gives 29% of it, or 0.17 W/(m K), which is left out of the shares of the heat above. Our own correction for the longest sound waves, which phono3py's mesh samples poorly, gives 10% of the conductivity. In grains of 100 nm, whose walls scatter every phonon, it is 0.51 W/(m K), or 88% as much. That includes 0.17 W/(m K) of tunnelling, which was calculated again with the walls' scattering added to the modes' widths. Of the heat in those grains, tunnelling aside, half is carried below 31 cm⁻¹ and nine tenths below 142, and the lowest three branches carry 56%. With tunnelling, the conductivity within such a grain is 0.51 W/(m K) along a, 0.46 along b and 0.51 along c. Tunnelling isn't calculated again for the mean values without four-phonon scattering and with one isotope of each element, but is held at 0.17 W/(m K).", "By the fitted force constants, the lowest optical mode at Γ is 37 cm⁻¹, with 37% of its kinetic energy on Ba, 34% on Ag (26% on Ag1) and 27% on Se (12% on Se3); and the lowest mode of the waves that double the cell, at q = (1/2, 1/2, 0), is 30 cm⁻¹, with 65% of its kinetic energy on Ag (38% on Ag1 and 27% on Ag2) and 27% on Se (11% on Se3). Under 40 cm⁻¹ the fit can be off by tens of cm⁻¹, and can hide a weak instability. A mode can be low because its atoms are heavy, so these shares needn't show which atom is held most loosely.", "At 300 K its phonons are strongly damped. Heat then also shifts their frequencies, which is left out, and can change the value by a third or more.", "A separate calculation of its harmonic spectrum, by frozen waves, found no imaginary mode at its own wavevectors."]}, "run_times": {"this_property": ["Drawing of randomly displaced supercells: 2 s on 4 vCPUs (AMD EPYC).", "r²SCAN+rVV10 single point, 218 runs: from 5 s (32 atoms, 12 k-points) to 31 s (40 atoms, 9 k-points) on 16 vCPUs, summing to 39 min.", "r²SCAN+rVV10 single point, 82 runs (24 atoms): from 10 s (9 k-points) to 26 s (12 k-points) on 4 vCPUs, summing to 23 min.", "r²SCAN DFPT permittivity and Born charges with their ground state (8 atoms, 5×5×5 k-mesh, further k-points of its own for the field's response): 51 s on 16 vCPUs (AMD EPYC).", "phono3py and FourPhonon, phonon Boltzmann transport with three-phonon scattering and randomly sampled four-phonon processes, after a fit of force constants to given forces (8 atoms, 1,331 three-phonon q-points): 16 min on 16 vCPUs (Intel Xeon).", "Together these used 16 vCPU-hours."]}}